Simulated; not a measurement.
{"formula": "UBr2F", "space_group": "R3m", "property": "refractive index and optical absorption", "method": {"name": "r²SCAN+rVV10 by independent particles, moved to HSE06's gap, without excitons, local fields, phonons or spin–orbit coupling", "program": "dft", "known_error": "We have no test on magnets, and in our tests on 54 other crystals with direct gaps over 1.2 eV, it missed the refractive index measured below the gap by 3% on average."}, "notes": ["Spin–orbit coupling, which is left out, splits a partly filled f shell, and may change the gap and this spectrum markedly.", "The onsets share the error of HSE06's gap. We have no test on such magnets, and in our tests on four magnetic dioxides of actinides HSE06 missed the measured gap by 0.3 eV on average.", "Coordinates of k are in the reciprocal axes of the conventional cell.", "The remaining notes are on the crystal's structure and ground state.", "A partly filled 5f shell has several states in r²SCAN, and a calculation can end in one that is up to 0.1 eV per atom above the lowest, with another gap and another ranking of the magnetic orders.", "The ground state's moments on uranium are the spins alone, without the orbital moments that spin–orbit coupling brings. The real moments on uranium, and their order, may be quite different, or they may vanish.", "r²SCAN puts the filled 5f levels of uranium too high and the empty ones too low, so the real gap may be much wider than r²SCAN's, as it was by 1.5 to 2 eV in our tests of three dioxides.", "With spin–orbit coupling a gap in r²SCAN+rVV10 is usually too narrow, so it needn't be nearer the real one than the gap without.", "r²SCAN+rVV10 can choose the wrong magnetic order, or give one to a crystal that really has none."], "caution": "Some of these results are doubtful; see the notes after them.", "values": {"refractive_index_at_long_wavelengths": 1.95, "electronic_permittivity": 3.79, "refractive_index_at_589_nm": 2.04, "refractive_index_at_589_nm_by_polarisation": {"across c": 2.08, "along c": 1.96}, "birefringence_at_long_wavelengths": 0.054, "birefringence_at_589_nm": 0.119, "abbe_number": null, "onset_of_direct_absorption_at_1_per_μm_eV": 2.54, "onset_above_band_gap_eV": 0.29, "onset_of_direct_absorption_at_10_per_μm_eV": 2.92, "direct_absorption_at_589_nm_per_μm": 0, "efficiency_of_an_ideal_solar_cell_0.5_μm_thick_by_direct_absorption_percent": 10.0}, "structure": {"cell": {"a": 4.177, "c": 20.87}, "sites": [["U", "3a", 0, 0, 0], ["Br", "3a", 0, 0, 0.2401], ["Br", "3a", 0, 0, 0.4265], ["F", "3a", 0, 0, 0.6666]], "relaxed_in": "r²SCAN+rVV10", "starting_structure": "a calculated one from the Alexandria database"}, "ground_state": {"method": "r²SCAN+rVV10", "program": "dft", "energy_above_hull_meV_per_atom": 0, "magnetic_order": "ferromagnetic", "kind_of_order_is_decided_in_this_method": false}, "notes_on_the_results": {"notes": ["Every transition is moved up by 1.27 eV, which makes the least direct gap 2.35 eV, as in HSE06. The band gap in HSE06 is 2.25 eV, and without phonons nothing is absorbed between the two.", "The transition across r²SCAN+rVV10's least direct gap, at the zone-boundary point k = (0, 0, 1.5), is forbidden or nearly so: its Kane energy 2|p|²/m is under 0.01 eV. No transition at that point up to 3.0 eV higher has a mean Kane energy of 1 eV.", "Some polarisation reaches 1 per μm at 2.52 eV, and at 2.86 eV all of them do, a spread of 0.34 eV. By axis, it is first reached at 2.52 eV across c and 2.86 eV along c.", "Up to 9 eV, the mean ε₂, smoothed by 0.1 eV, has peaks of 1.4 at 2.9 eV, 0.80 at 4.1 eV and 0.83 at 5.2 eV.", "The mean index rises by 0.2043 from 656 to 486 nm, for an Abbe number of 5.1, which doesn't count, since the crystal absorbs at or near those wavelengths.", "Sunlight (AM1.5G) offers 9.8 mA/cm² above the band gap of 2.25 eV, of which a film 500 nm thick on a mirror, with no reflection at its front, absorbs 5.6 by direct transitions. With only the radiative loss of a perfect absorber with that gap, a film's efficiency would be 10.0%. That is as uncertain as the absorption near the edge.", "The shift exceeds the gap that it corrects, so the strength of the absorption near the edge is uncertain. Where that absorption is strong, the index is uncertain too, even at long wavelengths. In a magnet one shift for all transitions is crude, and those within an ion's own shell, which colour many such crystals, are missing. Its magnetic order, with its orbitals, has less symmetry than the given structure, and so adds to any difference between polarisations. Domains, or warmth, would average that part out. Local fields would lower the index and the absorption most for light polarised perpendicular to its layers. In our tests on four layered semiconductors, that index less the one within the layers was 0.2 to 0.6 too high, so a large birefringence may be half the real one, and a small one many times too small or of the wrong sign. With uranium, spin–orbit coupling could lower the edge by anything from almost nothing to about 1.2 eV, and no value from this spectrum is corrected for that. If p, d or f levels of uranium form a band edge, spin–orbit coupling mixes them, which can brighten a weak or forbidden transition, though not one that parity forbids, and can shrink the spread between polarisations. r²SCAN+rVV10 misplaces the f levels of uranium, so the transitions from or to them are unreliable.", "The order of its spins splits polarisations that the given structure makes alike, so the spread of the onsets is unsure, and the birefringence may owe something to that order.", "The remaining notes are on the crystal's structure and ground state.", "The magnetic order is undecided, since the lowest states are too close to rank with confidence.", "The gap depends on the order: in r²SCAN+rVV10 and on the same k-points, another state, with opposed spins and no net moment, has a gap that is 0.31 eV wider.", "A distortion to a lower symmetry shifts atoms by up to 0.02 Å, which is averaged out in the structure that is given."]}, "run_times": {"this_property": ["HSE06 single point with band energies, 2 runs (4 atoms, 64 k-points, bands at 3 k-points, spin-polarised): 52 s to 7.2 min each on 16 vCPUs (AMD EPYC).", "PBEsol+U single point, 2 runs (4 atoms, 24 k-points, spin-polarised): 11 to 17 s each on 4 vCPUs (Intel Xeon).", "PBEsol+U search for the lowest filling of the orbitals (4 atoms, 24 k-points, spin-polarised, light settings): 13 s on 4 vCPUs (Intel Xeon).", "r²SCAN+rVV10 single point with independent-particle optics, 2 runs (4 atoms, 375 k-points, spin-polarised): 18 min (1 k-point for the optics, 19 empty bands) and 32 min (32 empty bands, k·p interpolation between the k-points) on 4 vCPUs (Intel Xeon).", "Together these used 5.5 vCPU-hours."]}}